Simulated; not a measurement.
{"formula": "YMg11Pd", "space_group": "C2/m", "property": "surface energy and work function", "of": {"face": "(0 1 0)", "termination": "half a plane of Mg, with 2 Mg at 1.17 Å and 2 Mg at 2.11 Å beneath it as cut"}, "method": {"name": "r²SCAN on a slab", "program": "dft", "known_error": "In our r²SCAN tests, work functions were 0.2 eV too low on average and up to 0.7 (37 faces of 16 crystals), and five elements' mean surface energies within 21% of measurement; compounds' are untested."}, "notes": ["The surface stress is rough: in our test on one face of a metal, it went from 0.8 to 1.9 N/m with the mesh and the thickness.", "The cut leaves half of one plane on each side, and a face that ends in a whole plane can have very different values.", "The cut breaks 49.6 Mg–Mg (2.84 to 3.68 Å) and 5.0 Y–Mg (3.84 Å) bonds per nm², for the two new faces together.", "The slab is bare and stoichiometric. A learned potential (PET-OMat) chose its cut and starting positions, from which r²SCAN relaxed it. A reconstruction may have been missed, and no other thickness was tried."], "caution": "Some of these results are doubtful; see the notes after them.", "values": {"surface_energy_J_per_m2": 0.85, "work_function_eV": 3.44, "tensile_surface_stress_averaged_over_directions_N_per_m": 0.2, "outer_atoms_move_out_from_slab_middle_A": {"Mg": -0.52}}, "structure": {"cell": {"a": 5.682, "b": 14.29, "c": 7.597, "beta": 110.87}, "sites": [["Y", "2a", 0, 0, 0], ["Mg", "2c", 0, 0, 0.5], ["Mg", "4e", 0.25, 0.25, 0], ["Mg", "8j", 0.0961, 0.3978, 0.2181], ["Mg", "8j", 0.1903, 0.1683, 0.359], ["Pd", "2d", 0, 0.5, 0.5]], "relaxed_in": "r²SCAN", "starting_structure": "a calculated one from the Alexandria database", "slab": {"atoms": 26, "thickness_A": 14.3, "surface_cell": {"a": 5.68, "b": 7.6, "gamma": 110.9}}}, "ground_state": {"method": "r²SCAN", "program": "dft", "energy_above_hull_meV_per_atom": 20, "magnetic_order": "none"}, "notes_on_the_results": {"notes": ["Relaxing moves Mg atoms by up to 1.4 Å, so the values are of a face that has rearranged, and may no longer end as it was cut.", "Another cut of this face gives 0.88 J/m², as the mean of its two sides."]}, "run_times": {"this_property": ["The learned potential PET-OMat, first guess at the structure, which DFT may not use (13 atoms): 8 s on 4 vCPUs (AMD EPYC).", "The learned potential PET-OMat, screening and relaxations of candidate slabs, 4 runs (at most 112 atoms): from 56 s (1 face) to 7.4 min (13 faces) on 16 vCPUs, summing to 11 min.", "r²SCAN relaxation in a fixed cell, 6 runs (cell with vacuum): from 29 s (26 atoms, 35 k-points, 4 steps) to 2.3 min (78 atoms, 14 k-points, 5 steps) on 16 vCPUs, summing to 6.9 min.", "r²SCAN single point, 11 runs: from 23 s (13 atoms, 10×10×10 k-mesh) to 2.0 min (78 atoms, 30 k-points, cell with vacuum) on 16 vCPUs, summing to 9.3 min.", "Together these used 7.3 vCPU-hours.", "These runs were for 6 cuts of its faces together."]}}